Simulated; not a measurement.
{"formula": "Cs2Ag3CeF12", "space_group": "C2", "property": "a calculation that gave no result", "of": {"calculation": "a fit to the energies of spin orders", "settings": {"transition": "Néel"}}, "method": {"name": "a fit to the energies of spin orders, for the crystal as relaxed in r²SCAN", "program": "The DFT code for the ground state"}, "notes": ["The remaining notes are on the crystal's structure and ground state.", "r²SCAN can choose the wrong magnetic order, or give one to a crystal that really has none."], "caution": "The crystal's structure or ground state is in some doubt; see the notes after the results.", "structure": {"cell": {"a": 13.053, "b": 7.751, "c": 8.478, "beta": 120.57}, "sites": [["Cs", "4c", 0.1128, 0, 0.3083], ["Ag", "2a", 0, 0.5354, 0], ["Ag", "4c", 0.2473, 0.2977, 0.0054], ["Ce", "2b", 0, 0.5749, 0.5], ["F", "4c", 0.0893, 0.5905, 0.3441], ["F", "4c", 0.1139, 0.7869, 0.657], ["F", "4c", 0.1211, 0.7322, 0.0533], ["F", "4c", 0.1243, 0.3364, 0.0921], ["F", "4c", 0.1303, 0.3851, 0.6743], ["F", "4c", 0.1807, 0.0466, 0.9546]], "relaxed_in": "r²SCAN", "starting_structure": "a calculated one from the Alexandria database"}, "ground_state": {"method": "r²SCAN", "program": "dft", "energy_above_hull_meV_per_atom": 62, "magnetic_order": "antiferromagnetic"}, "notes_on_the_results": {"notes": ["The calculation in r²SCAN gave no ordering temperature. The couplings were to be fitted to the energies of collinear orders. 15 runs were made, in cells of up to 72 atoms, of which 4 are left out, for moments that changed their sizes or directions. The k-meshes have 18 to 36 points. That leaves too few to fix the couplings, so there are no values. Spins that turn over or change size with their order don't follow a Heisenberg model.", "The remaining notes are on the crystal's structure and ground state.", "The crystal's relaxation began in space group R-3m with 18 atoms in the primitive cell, and didn't keep that symmetry.", "Without a U, the gap in r²SCAN of a compound with moments on an open d shell can be several times too narrow."]}, "run_times": {"this_calculation": ["r²SCAN single point, 15 runs (spin-polarised): from 26 s (36 atoms, 36 k-points) to 4.4 min (72 atoms, 18 k-points) on 16 vCPUs, summing to 27 min."]}}